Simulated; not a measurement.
{"formula": "Li3Ba2CdBi4", "space_group": "P-4m2", "property": "relaxed structure and formation energy", "method": {"name": "r²SCAN+rVV10", "program": "our DFT code"}, "notes": ["A learned potential took the relaxation's first steps, and DFT finished it. No distortion of lower symmetry was looked for, except any that an order of spins or orbitals brings, so the crystal may be unstable against one.", "The values with spin–orbit coupling rest on a further run, with no atom moved. All the others leave it out. In our tests on six compounds, our DFT code and VASP differed by 0.01 eV per atom on average in the coupling's effect on the formation energy.", "The hull is built from a list of measured and predicted phases of these elements, in the same method. Most of those were relaxed by a learned potential and then loosely by DFT, which in a few left the potential's cell as it was.", "Without spin–orbit coupling, which lowers free atoms of Tl, Pb, Bi and Po, the cohesive energy is too high.", "The states at the Fermi level are averaged over about 0.1 eV.", "A label such as Li1 counts that element's sites, in the structure's order.", "The formation energy is relative to bcc Li, bcc Ba, hcp Cd and rhombohedral Bi.", "Our list of phases has no other structure of this formula, so none was compared."], "structure": {"cell": {"a": 4.889, "c": 11.921}, "sites": [["Li", "1a", 0, 0, 0], ["Li", "2g", 0, 0.5, 0.3731], ["Ba", "2g", 0, 0.5, 0.7455], ["Cd", "1b", 0.5, 0.5, 0], ["Bi", "1c", 0.5, 0.5, 0.5], ["Bi", "1d", 0, 0, 0.5], ["Bi", "2g", 0, 0.5, 0.1422]], "relaxed_in": "r²SCAN+rVV10", "before_relaxation": {"source": "a calculated one from the Alexandria database", "space_group": "P-4m2", "cell": {"a": 4.95, "c": 12.127}, "sites": [["Li", "1a", 0, 0, 0], ["Li", "2g", 0, 0.5, 0.3729], ["Ba", "2g", 0, 0.5, 0.7448], ["Cd", "1b", 0.5, 0.5, 0], ["Bi", "1c", 0.5, 0.5, 0.5], ["Bi", "1d", 0, 0, 0.5], ["Bi", "2g", 0, 0.5, 0.1432]]}}, "values": {"formation_energy_eV_per_atom": -0.813, "energy_above_hull_meV_per_atom": 0, "cohesive_energy_eV_per_atom": 2.9, "band_gap_eV": 0.0, "states_at_fermi_level_per_eV_per_atom": 0.08, "unenhanced_sommerfeld_coefficient_mJ_per_K2_per_mol_of_atoms": 0.19, "density_g_per_cm3": 7.25, "volume_Å3_per_atom": 28.5, "magnetic_order": "none", "formation_energy_with_spin_orbit_eV_per_atom": -0.802, "band_gap_with_spin_orbit_eV": 0.0, "states_at_fermi_level_with_spin_orbit_per_eV_per_atom": 0.1, "dimensions_of_bonding": 3, "is_polar": false, "nearest_neighbours_Å": {"Li–Bi": 2.75, "Cd–Bi": 2.98, "Ba–Bi": 3.71}, "neighbours": {"Li1": "4 Bi at 2.98 Å, 4 Cd at 3.46 Å and 4 Ba at 3.90 Å", "Li2": "5 Bi (1 at 2.75 and 4 at 2.87 Å) and 4 Ba at 3.74 Å", "Ba": "8 Bi (4 at 3.71 and 4 at 3.81 Å), 6 Li (4 at 3.74 and 2 at 3.90 Å) and 2 Cd at 3.90 Å", "Cd": "4 Bi at 2.98 Å, 4 Li at 3.46 Å and 4 Ba at 3.90 Å", "Bi1 and Bi2": "4 Li at 2.87 Å, 4 Bi at 3.46 Å and 4 Ba at 3.81 Å [distorted cuboctahedron]", "Bi3": "3 Li (1 at 2.75 and 2 at 2.98 Å), 2 Cd at 2.98 Å and 4 Ba at 3.71 Å"}, "lowest_mixture_of_other_formulas": [{"formula": "Li2BaBi2", "space_group": "P4/nmm", "share_of_atoms": 0.417, "formation_energy_eV_per_atom": -0.837, "structure_is_from": "OQMD"}, {"formula": "Li2Ba4Cd3Bi6", "space_group": "Cmcm", "share_of_atoms": 0.25, "formation_energy_eV_per_atom": -0.804, "structure_is_by_analogy": true}, {"formula": "BaCdBi2", "space_group": "I4/mmm", "share_of_atoms": 0.2, "formation_energy_eV_per_atom": -0.671, "structure_is_from": "the Materials Project"}, {"formula": "Li3Bi", "space_group": "Fm-3m", "share_of_atoms": 0.133, "formation_energy_eV_per_atom": -0.62, "structure_is_from": "the Materials Project"}], "energy_above_that_mixture_meV_per_atom": -47}, "notes_on_the_results": {"notes": ["The relaxed crystal is itself among the listed phases, one from Alexandria.", "No moments survive from a start with parallel spins."], "on_the_method": {"known_error": "On compounds with a large volume per atom in our tests, it missed measured formation enthalpies by 0.06 eV per atom and volumes by 1.7% on average. Its competing phases and elements may have used any of our builds. Put on one zero, their energies agreed within 0.13 meV per atom in nine of ten, but about one magnetic run in fifty ended in another state."}}, "run_times": {"relaxation_and_ground_state": ["The learned potential PET-MAD, first guess at the structure, which DFT may not use (10 atoms): 12 s on 4 vCPUs (AMD EPYC).", "Our DFT code, r²SCAN+rVV10 single point, 4 runs (10 atoms): from 14 s (100 k-points, light settings) to 42 s (294 k-points) on 4 vCPUs (Intel Xeon), summing to 95 s.", "Our DFT code, r²SCAN+rVV10 relaxation (10 atoms, 128 k-points, 6 steps): 11 s on 16 vCPUs (Intel Xeon).", "Our DFT code, r²SCAN+rVV10 single point with band energies (10 atoms, 192 k-points, bands at 102 k-points): 22 s on 16 vCPUs (Intel Xeon).", "Our DFT code, r²SCAN+rVV10 single point with density of states (10 atoms, 72 k-points, 576-point k-mesh for the density of states): 17 s on 16 vCPUs (Intel Xeon).", "Our DFT code, r²SCAN+rVV10+SOC single point with density of states (10 atoms, 72 k-points, 576-point k-mesh for the density of states): 18 s on 16 vCPUs (AMD EPYC).", "Together these used 25 vCPU-minutes."]}}